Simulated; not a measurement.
{"formula": "Ba2MgMo4O10(SeO3)4", "space_group": "P1", "property": "band gap", "method": {"name": "HSE06, without phonons or spin–orbit coupling", "program": "dft", "known_error": "In our one test on a magnet of a 4d or 5d metal HSE06's gap was about 2 eV wider than the measured one, and in 44 magnetic insulators of 3d metals it missed by 0.7 eV on average."}, "notes": ["The least direct gap is taken within one spin.", "An atomic sphere holds only a third to three quarters of a 4d or 5d ion's spin.", "Coordinates of k are in the reciprocal axes of the conventional cell.", "The remaining notes are on the crystal's structure and ground state.", "The gap in r²SCAN+U may be too narrow, but a U on Mo or W can also open a gap in a crystal that is really a metal.", "r²SCAN+U can choose the wrong magnetic order, or give one to a crystal that really has none.", "A U can give moments to a compound with one d electron that really has none, as it does the metal SrVO₃, and VO₂, whose ions really pair."], "caution": "Some of these results are doubtful; see the notes after them.", "values": {"band_gap_eV": 1.97, "gap_type": "indirect, but nearly direct", "valence_top_at": "zone-boundary point k = (0, 0.5, 0.5)", "conduction_bottom_at": "zone-boundary point k = (0.5, −0.5, 0)", "least_direct_gap_eV": 1.98, "least_direct_gap_at": "zone-boundary point k = (0.5, −0.5, 0)", "sizes_of_the_largest_moments_within_atomic_spheres_μB": {"Mo": 0.42, "O": 0.12}}, "structure": {"cell": {"a": 7.911, "b": 7.986, "c": 8.887, "alpha": 89.36, "beta": 64.52, "gamma": 90.13}, "sites": [["Ba", "1a", 0, 0, 0], ["Ba", "1a", 0.4665, 0.4899, 0.001], ["Mg", "1a", 0.8699, 0.7166, 0.7256], ["Mo", "1a", 0.1066, 0.4758, 0.7592], ["Mo", "1a", 0.3879, -0.0104, 0.2069], ["Mo", "1a", 0.5976, 0.0062, 0.7802], ["Mo", "1a", 0.8652, 0.4855, 0.1967], ["Se", "1a", 0.1344, 0.6263, 0.4011], ["Se", "1a", 0.3648, 0.1283, 0.5702], ["Se", "1a", 0.5483, 0.6333, 0.5692], ["Se", "1a", 0.9568, 0.1402, 0.4082], ["O", "1a", 0.0487, 0.41, 0.992], ["O", "1a", 0.0778, -0.0256, 0.2905], ["O", "1a", 0.1149, 0.6968, 0.7602], ["O", "1a", 0.1097, 0.5077, 0.2559], ["O", "1a", 0.1643, 0.2236, 0.7112], ["O", "1a", 0.2101, 0.4794, 0.4982], ["O", "1a", 0.2702, 0.0057, 0.4709], ["O", "1a", 0.3377, 0.7243, 0.2794], ["O", "1a", 0.3753, 0.983, 0.7098], ["O", "1a", 0.3617, 0.2006, 0.181], ["O", "1a", 0.4067, 0.4885, 0.7071], ["O", "1a", 0.408, 0.9105, 0.004], ["O", "1a", 0.5525, 0.211, 0.8304], ["O", "1a", 0.613, 0.9773, 0.1875], ["O", "1a", 0.6298, 0.725, 0.7011], ["O", "1a", 0.6607, 0.4347, 0.1852], ["O", "1a", 0.7409, 0.5147, 0.4555], ["O", "1a", 0.7531, 0.0344, 0.5304], ["O", "1a", 0.7978, 0.9324, 0.8205], ["O", "1a", 0.856, 0.4807, 0.7955], ["O", "1a", 0.8877, 0.2273, 0.2686], ["O", "1a", 0.8865, 0.6967, 0.151]], "relaxed_in": "r²SCAN+U (U = 2.7 eV on Mo)", "starting_structure": "a calculated one from the Materials Project"}, "ground_state": {"method": "r²SCAN+U", "program": "dft", "energy_above_hull_meV_per_atom": 84, "band_gap_eV": 1.5, "magnetic_order": "ferromagnetic", "kind_of_order_is_decided_in_this_method": false}, "notes_on_the_results": {"notes": ["Both edges belong to the majority spin.", "HSE06 can hold up moments and open a false gap in a compound of a 4d or 5d metal that is really a metal, as many ruthenates and molybdates are.", "The remaining notes are on the crystal's structure and ground state.", "Another structure of this formula, one from the Materials Project in space group P1 too but with its atoms arranged differently, lies 16 meV per atom below the crystal.", "The magnetic order is undecided, since the lowest states are too close to rank with confidence."]}, "run_times": {"this_property": ["HSE06 single point with band energies, 2 runs (33 atoms, 3×3×3 k-mesh, bands at 11 k-points, spin-polarised): 3.7 to 5.4 min each on 32 vCPUs (Intel Xeon).", "PBEsol+U single point, 2 runs (33 atoms, 8 k-points, spin-polarised): 24 to 29 s each on 4 vCPUs (Intel Xeon).", "PBEsol+U search for the lowest filling of the orbitals (33 atoms, 8 k-points, spin-polarised, light settings): 4.4 min on 4 vCPUs (Intel Xeon).", "Together these used 5.2 vCPU-hours."]}}